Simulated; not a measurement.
{"formula": "Li3PdSc3O8", "space_group": "R-3m", "property": "orbital make-up of the electronic states", "method": {"name": "r²SCAN, with Löwdin's projections of the states", "program": "our DFT code", "known_error": "In our tests on 61 crystals, our DFT code and VASP agreed within 0.05 eV on a centre and 1 point on a share nine times in ten, but another choice of orbitals often changes a share by 10 to 60% of itself, and typically moves a centre by 0.1 eV, or by 0.3 for an early metal's d and 0.7 for a metal's p."}, "notes": ["Our DFT code projects the states on free atoms' orbitals, made orthogonal by Löwdin's method, and our own script averages over energy, so counts and shares are approximate.", "A shell's centre is the mean energy of the middle 80% of its filled states, over all its element's atoms, and its marks are the means around their 10% and 90% points. Its count includes its share of the bonds, so a formally empty shell has one too.", "What a shell has below the lowest energy that is counted, as in the 2s bands of N, O and F, is left out, so its count can be short.", "Energies are from the valence-band top, and states are counted down to −12 eV. A shell may have gaps between its marks, so its centre is a mean and needn't be a level. Weight in a distant band can pull a mark far out, and the centre too.", "The shares of the highest filled and the lowest empty state are means over any states that are degenerate with them. Those within 0.3 eV can differ, since a flatter band nearby can outweigh that state.", "The rest of the states lies in shells that aren't named, such as most elements' outer s, or in no orbital, as between the atoms. Most metals' empty p shells aren't projected on, so their neighbours' counts and shares take in part of that weight.", "The d shell of Sc is wide enough to take in part of the neighbours' states, so its weight in the filled states can be too high.", "The remaining notes are on the crystal's structure and ground state.", "In our tests on compounds of Rh, Ir, Pd, Pt or Au with oxygen or a halogen, the gap in r²SCAN was typically 30 to 50% narrower than HSE06's, which may itself be too wide."], "values": {"filled_shells": {"Pd 4d": {"electrons_per_atom": 7.9, "centre_eV": -3.43, "lower_mark_eV": -5.0, "upper_mark_eV": -0.2}, "Sc 3d": {"electrons_per_atom": 1.2, "centre_eV": -2.68, "lower_mark_eV": -4.3, "upper_mark_eV": -1.4}, "O 2p": {"electrons_per_atom": 5.0, "centre_eV": -2.19, "lower_mark_eV": -4.3, "upper_mark_eV": -0.6}}, "shares_within_0.3_eV_of_the_valence_band_top_percent": {"O 2p": 63, "Pd 4d": 32, "Sc 3d": 2, "the rest": 3}, "shares_within_0.3_eV_of_the_conduction_band_bottom_percent": {"O 2p": 43, "Pd 4d": 42, "Sc 3d": 6, "the rest": 8}, "shares_of_the_highest_filled_state_percent": {"O 2p": 69, "Pd 4d": 28, "the rest": 3}, "shares_of_the_lowest_empty_state_percent": {"Pd 4d": 44, "O 2p": 40, "Sc 3d": 6, "the rest": 10}}, "structure": {"cell": {"a": 6.159, "c": 14.571}, "sites": [["Li", "9d", 0.5, 0, 0.5], ["Pd", "3a", 0, 0, 0], ["Sc", "9e", 0.5, 0, 0], ["O", "6c", 0, 0, 0.2584], ["O", "18h", 0.159, 0.841, 0.0757]], "relaxed_in": "r²SCAN", "starting_structure": "a calculated one from the Alexandria database"}, "ground_state": {"method": "r²SCAN", "program": "our DFT code", "energy_above_hull_meV_per_atom": 59, "magnetic_order": "none"}, "run_times": {"this_property": ["Our DFT code, r²SCAN single point with density of states (15 atoms, 5×5×5 k-mesh, 11×11×11 k-mesh for the density of states): 15 s on 16 vCPUs (Intel Xeon)."]}}